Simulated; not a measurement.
{"formula": "Sc6Cu2Al", "space_group": "Immm", "property": "plasma frequency and Fermi velocity", "method": {"name": "r²SCAN", "program": "The DFT code and BoltzTraP2 26.3.1", "known_error": "In our tests on 28 metals, its plasma frequencies missed the measured ones by 13% in the median and were mostly too high, most of all in the magnets Fe and FeSn, at 1.7 and 2.6 times the measured."}, "notes": ["BoltzTraP2 interpolated the bands from 677 irreducible k-points. The sums over the Fermi surface are at 300 K, without spin–orbit coupling. The plasma frequency is Drude's, unscreened. All electrons are taken to have one mean free path λ, which isn't calculated. Correlations that make electrons heavier are left out.", "These are the figures of the magnetic order that is given, and can change much with that order."], "caution": "The crystal's structure or ground state is in some doubt; see the notes after the results.", "structure": {"cell": {"a": 8.839, "b": 8.983, "c": 9.316}, "sites": [["Sc", "8l", 0, 0.2132, 0.1796], ["Sc", "8m", 0.2947, 0, 0.2371], ["Sc", "8n", 0.3161, 0.2806, 0], ["Cu", "4e", 0.1414, 0, 0], ["Cu", "4i", 0, 0, 0.3719], ["Al", "2b", 0, 0.5, 0.5], ["Al", "2d", 0.5, 0, 0.5]], "relaxed_in": "r²SCAN", "starting_structure": "a calculated one from the Alexandria database"}, "values": {"plasma_frequency_eV": 1.49, "rms_fermi_velocity_1e5_m_per_s": 1.51, "resistivity_times_mean_free_path_1e-16_ohm_m2": 37.7, "lowest_plasma_frequency_eV": 1.34, "highest_plasma_frequency_eV": 1.73, "resistivity_times_mean_free_path_along_best_axis_1e-16_ohm_m2": 29.3, "resistivity_times_mean_free_path_along_worst_axis_1e-16_ohm_m2": 44.6, "spin_polarisation_of_current_percent": 11}, "ground_state": {"method": "r²SCAN", "program": "dft", "energy_above_hull_meV_per_atom": 31, "magnetic_order": "ferromagnetic", "kind_of_order_is_decided_in_this_method": false}, "notes_on_the_results": {"notes": ["The plasma frequency is 1.73 eV along a, 1.38 along c and 1.34 along b, with a root mean square of 1.49.", "The resistivity times λ is 29.3 × 10⁻¹⁶ Ω m² along a, 43.2 along c and 44.6 along b, with a harmonic mean of 37.7.", "The mean plasma frequency is 1.11 eV for the majority spin and 1.00 eV for the minority spin, which add in squares. In these sums the two spins have 0.33 and 0.44 states per eV and atom, with root-mean-square velocities of 1.72 and 1.33 × 10⁵ m/s. With one relaxation time, the current's spin polarisation is 11%, in favour of the majority spin.", "The remaining notes are on the crystal's structure and ground state.", "The magnetic order is undecided, since the lowest states are too close to rank with confidence. DFT often gives a metal weak moments that the real one lacks, so this one's may not be real."]}, "run_times": {"this_property": ["r²SCAN single point with band energies, 8 runs (18 atoms, 256 k-points, spin-polarised): from 45 s (bands at 38 k-points) to 2.0 min (bands at 320 k-points) on 16 vCPUs (AMD EPYC), summing to 11 min.", "BoltzTraP2, band interpolation and Boltzmann transport, 4 runs (18 atoms, 24 bands): from 6 s (38 irreducible k-points) to 11 s (677 irreducible k-points) on 4 vCPUs, summing to 30 s.", "Together these used 3.0 vCPU-hours."]}}